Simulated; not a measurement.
{"formula": "TiNbIn", "space_group": "C2/m", "property": "optical response and colour of a metal", "method": {"name": "r²SCAN", "program": "dft", "known_error": "In our tests on 21 metals, its reflectance near 633 nm missed the measured one by 4 percentage points in the median, but by 19 to 28 in copper, TiN and AuAl₂, and in an earlier test by 38 in VN."}, "notes": ["The spectrum is that of independent particles, without local fields or spin–orbit coupling. The free electrons' damping isn't calculated, but taken as 0.1 eV. The transitions between bands are smeared by 0.1 eV, and their lifetimes, which would smooth peaks and dips, are left out.", "A reflectance is a flat surface's at normal incidence, and the colour is that of its mirror reflection in daylight. They and ε are means over polarisations. The film is free-standing and has that mean ε, and the sunlight is AM1.5G. The sphere is far smaller than the wavelength, and a value for a range is a mean over photon energy. The dip is the lowest clear local minimum from 390 to 750 nm, and its place is only rough.", "The lowest plasmon is taken as the first energy at which ε₁ rises through zero with an ε₂ under 2, or under 5 if that zero is sharp. The strongest peak of energy loss can lie far higher. Over 8 eV ε₁ often grazes zero, so the plasmon can be many eV wide, and another zero could have counted. Its energy hasn't been tested against measurement."], "caution": "The crystal's structure or ground state is in some doubt; see the notes after the results.", "structure": {"cell": {"a": 10.631, "b": 3.495, "c": 6.39, "beta": 107.44}, "sites": [["Ti", "4i", 0.0081, 0, 0.227], ["Nb", "4i", 0.3373, 0, 0.9264], ["In", "4i", 0.3381, 0, 0.409]], "relaxed_in": "r²SCAN", "starting_structure": "a calculated one from the Alexandria database"}, "values": {"unscreened_plasma_energy_of_free_electrons_eV": 3.06, "least_unscreened_plasma_energy_over_polarisations_eV": 2.32, "polarisation_of_plasmon_and_onset": "in the direction in which the crystal conducts best", "lowest_plasmon_eV": 16.0, "interband_onset_eV": null, "reflectance_percent": {"450 nm": 52, "550 nm": 53, "633 nm": 52, "650 nm": 52}, "permittivity_at_633_nm": {"ε1": 5.7, "ε2": 22}, "dip_in_reflectance": {"wavelength_nm": 400, "reflectance_percent": 50}, "interband_ε2": {"0.5 eV": 78, "0.75 eV": 50, "1 eV": 34, "1.25 eV": 29, "1.5 eV": 24, "2 eV": 22, "3 eV": 18, "5 eV": 11}, "colour_CIELAB": {"L*": 78, "a*": -2, "b*": 1, "C*": 2}, "sunlight_absorbed_by_an_opaque_piece_percent": 44, "daylight_through_a_10_nm_film_percent": 19, "width_of_hyperbolic_range_eV": 0.0, "absorption_of_a_small_sphere_in_water_um2_per_um3": {"400 to 700 nm": 11, "700 to 1350 nm": 5.0}, "mean_interband_ε2_from_800_to_2500_nm": 39}, "ground_state": {"method": "r²SCAN", "program": "dft", "energy_above_hull_meV_per_atom": 39, "magnetic_order": "none"}, "notes_on_the_results": {"notes": ["The free electrons' plasma energy is 3.06 eV (3.9 along b, 2.7 at 34° from a and 2.3 at 51° from c). The plasmon is given for light polarised in the direction in which the crystal conducts best. That polarisation's ε₁ first rises through zero at 0.91 eV, but with an ε₂ of 39 that is too damped to count as a plasmon. The lowest zero that is sharp, or has little loss, is the plasmon at 16.00 eV.", "For light polarised in the direction in which the crystal conducts best, the ε₂ of the transitions between bands is already over 1 at 0.3 eV, the lowest energy that is looked at, so no onset is given. A clear window, in which it stays under 1 just above the plasmon, is looked for only where the plasmon lies under 5 eV.", "At 633 nm, depending on the polarisation, the reflectance runs from 47 to 56%, a contrast of 8 points by the unrounded values.", "The absorption of a small sphere of it in water has no strong, clear peak between 0.5 and 5 eV, but rises to 50 μm² per μm³ by 5 eV. The sphere's plasmon needs ε₁ near −3.5 and a small ε₂.", "From 2.42 eV to 3.17 eV, ε₁ is negative for one polarisation and positive for another, and that is the widest of several such stretches. But to count as hyperbolic it has to be larger in size than ε₂ in both, and no such range is 0.05 eV wide. Within that stretch it comes nearest at 2.92 eV, where ε is −1.4 + 18i perpendicular to the bc plane and 5.2 + 19i along c.", "The remaining notes are on the crystal's structure and ground state.", "The crystal lies 39 meV per atom above another structure of this formula, one built by analogy with a form of TiNbGa, in space group P6_3/mmc."]}, "run_times": {"this_property": ["r²SCAN single point with independent-particle optics (6 atoms, 588 k-points, 93 bands, k·p interpolation between the k-points): 2.4 min on 4 vCPUs (AMD EPYC)."]}}